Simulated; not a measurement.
{"formula": "Ba(ClO3)2·H2O", "space_group": "C2/c", "property": "band gap", "method": {"name": "HSE06, without phonons or spin–orbit coupling, but for the values that name the coupling", "program": "dft"}, "notes": ["HSE06's band edges were sought on its k-mesh, at points where the ground state's bands lie at or near their edges, and where its own levels pointed to a narrower gap. So a place that symmetry doesn't fix is usually taken from those bands, and is only rough.", "Coordinates of k are in the reciprocal axes of the conventional cell."], "structure": {"cell": {"a": 12.572, "b": 7.858, "c": 8.922, "beta": 131.6}, "sites": [["Ba", "4e", 0, 0.1441, 0.25], ["H", "8f", 0.0419, 0.2715, 0.8651], ["Cl", "8f", 0.1953, 0.4755, 0.6928], ["O", "4e", 0, 0.8008, 0.25], ["O", "8f", 0.1153, 0.3605, 0.1191], ["O", "8f", 0.1523, 0.0174, 0.6364], ["O", "8f", 0.191, 0.4106, 0.5306]], "relaxed_in": "r²SCAN", "starting_structure": "a measured one from the Crystallography Open Database"}, "values": {"band_gap_eV": 7.1, "gap_type": "indirect, but nearly direct", "valence_top_at": "zone-boundary point k = (1, 0, 0)", "conduction_bottom_at": "zone-boundary point k = (0.5, 0.5, 0)", "least_direct_gap_eV": 7.13, "least_direct_gap_at": "near k = (0.89, 0, −0.23)", "band_gap_with_spin_orbit_eV": 7.1}, "ground_state": {"method": "r²SCAN", "program": "dft", "energy_above_hull_meV_per_atom": 97, "band_gap_eV": 5.81, "magnetic_order": "none"}, "notes_on_the_results": {"notes": ["Spin–orbit coupling doesn't change the gap in r²SCAN on this structure, and so is taken not to change HSE06's."], "on_the_method": {"known_error": "In our tests on 19 crystals other than halides to which it gave over 6 eV, HSE06 missed the measured gap, mostly an edge of absorption, by 0.65 eV on average, and was usually too narrow."}}, "run_times": {"this_property": ["HSE06 single point with band energies (24 atoms, 16 k-points, bands at 6 k-points): 29 s on 16 vCPUs (AMD EPYC).", "r²SCAN+SOC single point with band energies (24 atoms, 3×3×3 k-mesh, with a search for the band edges over many further k-points): 20 s on 16 vCPUs (AMD EPYC).", "Together these used 13 vCPU-minutes.", "Of these, the runs added for a study of the band edges with spin–orbit coupling (methods run: r²SCAN+SOC) used 5.3 vCPU-minutes.", "A calculation may also rest on runs that weren't added for it."]}}